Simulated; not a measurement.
{"formula": "Ba3ScUS6", "space_group": "R-3c", "property": "band gap", "method": {"name": "HSE06, without phonons or spin–orbit coupling", "program": "dft", "known_error": "We have no test on such magnets, and in our tests on four magnetic dioxides of actinides HSE06 missed the measured gap by 0.3 eV on average."}, "notes": ["The least direct gap is taken within one spin.", "HSE06's band edges were sought on its k-mesh, at points where the ground state's bands lie at or near their edges, and where its own levels pointed to a narrower gap. So a place that symmetry doesn't fix is usually taken from those bands, and is only rough.", "HSE06 with spin–orbit coupling isn't set up here for magnets.", "Spin–orbit coupling, which is left out, splits a partly filled f shell, and may change this gap markedly.", "Coordinates of k are in the reciprocal axes of the conventional cell.", "The remaining notes are on the crystal's structure and ground state.", "A partly filled 5f shell has several states in r²SCAN, and a calculation can end in one that is up to 0.1 eV per atom above the lowest, with another gap and another ranking of the magnetic orders.", "The ground state's moments on uranium are the spins alone, without the orbital moments that spin–orbit coupling brings. The real moments on uranium, and their order, may be quite different, or they may vanish.", "r²SCAN puts the filled 5f levels of uranium too high and the empty ones too low, so the real gap may be much wider than r²SCAN's.", "r²SCAN+rVV10 can choose the wrong magnetic order, or give one to a crystal that really has none."], "caution": "The crystal's structure or ground state is in some doubt; see the notes after the results.", "values": {"band_gap_eV": 0.71, "gap_type": "indirect", "valence_top_at": "Γ", "conduction_bottom_at": "near k = (0.29, 0.29, 0)", "least_direct_gap_eV": 0.75, "least_direct_gap_at": "near k = (0.21, 0.21, 0)", "band_gap_with_spin_orbit_eV": null}, "structure": {"cell": {"a": 12.112, "c": 13.893}, "sites": [["Ba", "18e", 0.3761, 0, 0.25], ["Sc", "6b", 0, 0, 0], ["U", "6a", 0, 0, 0.25], ["S", "36f", 0.0235, 0.181, 0.3865]], "relaxed_in": "r²SCAN+rVV10", "starting_structure": "a guess, made by putting other elements into another crystal's structure, and relaxing or resizing it with learned potentials"}, "ground_state": {"method": "r²SCAN+rVV10", "program": "dft", "energy_above_hull_meV_per_atom": 0, "band_gap_eV": 0.05, "band_gap_with_spin_orbit_eV": 0.0, "magnetic_order": "ferromagnetic", "kind_of_order_is_decided_in_this_method": false}, "notes_on_the_results": {"notes": ["Both edges belong to the majority spin.", "The remaining notes are on the crystal's structure and ground state.", "The magnetic order is undecided, since the lowest states are too close to rank with confidence.", "A distortion to a lower symmetry shifts atoms by up to 0.01 Å, which is averaged out in the structure that is given."]}, "run_times": {"this_property": ["HSE06 single point with band energies, 4 runs (22 atoms, 18 k-points, spin-polarised): from 18 min (bands at 10 k-points) to 29 min (bands at 15 k-points) on 32 vCPUs (Intel Xeon), summing to 94 min.", "PBEsol+U single point, 2 runs (22 atoms, 9 k-points, spin-polarised): 58 s to 8.3 min each on 4 vCPUs (Intel Xeon).", "PBEsol+U search for the lowest filling of the orbitals (22 atoms, 9 k-points, spin-polarised, light settings): 10 min on 4 vCPUs (Intel Xeon).", "Together these used 51 vCPU-hours."]}}